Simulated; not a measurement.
{"series": "The hops that limit the travel of guests with a vacancy of Al in zinc-blende AlAs, at the charge -2", "what_changes": "the guest", "about": "These values are gathered from the members' own records, and the series may have further members that aren't given here. A pair of members is compared in the methods that have both. The methods disagree on it if two put it in opposite orders, each by more than any stated margin, and it's otherwise too close to tell if one is within that margin. Signs are counted likewise. A percentage is null where the mean size is within the margin. Agreement between methods doesn't show that they're right.", "quantities": [{"quantity": "the migration volume, in Å³", "methods_and_checks": ["Plane-wave PAW DFT, from supercells' stresses, with each method on its own lattice. This kind missed its check against measurements. The main methods missed five measured migration volumes, all small, by 93% of their mean size on average. Only one was in a host with a gap, germanium, where r²SCAN has the right sign but over twice the size. No saddle's anisotropy was checked. A migration volume can depend on the supercell's size, mostly in oxides and Ge. In r²SCAN a larger supercell changed 13 of 77 migration volumes by over 10% and 0.5 Å³, with a median of 19% among those. Ten of them were among the 32 in oxides, and two among the five in Ge."], "members": [{"member": "Ge on a site of Al paired with a vacancy of Al", "note": "The atom that moves most is Ge.", "r²SCAN": 0.7, "HSE06": -0.3, "DD-r²SCAN": -0.2}, {"member": "Hf on a site of Al paired with a vacancy of Al", "note": "The atom that moves most is Al.", "r²SCAN": 4.6, "HSE06": 3.8, "PBEsol": 2.9}, {"member": "Si on a site of Al paired with a vacancy of Al", "note": "The atom that moves most is Si.", "r²SCAN": -1.8, "HSE06": -3.1, "PBEsol": -2.1}, {"member": "Sn on a site of Al paired with a vacancy of Al", "note": "The atom that moves most is Al.", "r²SCAN": -1.9, "HSE06": -1.5, "PBEsol": 0.0}, {"member": "Ti on a site of Al paired with a vacancy of Al", "note": "The atom that moves most is Al.", "r²SCAN": -3.4, "HSE06": -4.0, "PBEsol": -3.8}, {"member": "Zr on a site of Al paired with a vacancy of Al", "note": "The atom that moves most is Al.", "r²SCAN": 3.5, "HSE06": 2.9, "PBEsol": 1.8}], "agreement": {"margin": 0.7, "all methods": {"on_each_member's_sign": {"agree": 4, "disagree": 0, "too_close_to_tell": 2}, "on_each_pair's_order": {"agree": 14, "disagree": 0, "too_close_to_tell": 1}}, "HSE06 against r²SCAN": {"on_each_member's_sign": {"agree": 5, "disagree": 0, "too_close_to_tell": 1}, "on_each_pair's_order": {"agree": 14, "disagree": 0, "too_close_to_tell": 1}, "mean_difference": -0.65, "mean_absolute_difference_as_percent_of_the_mean_size": 29.6, "mean_absolute_difference_in_changes_between_members_as_percent_of_their_mean_size": 16.9}, "PBEsol against r²SCAN": {"on_each_member's_sign": {"agree": 4, "disagree": 0, "too_close_to_tell": 1}, "on_each_pair's_order": {"agree": 9, "disagree": 0, "too_close_to_tell": 1}, "mean_difference": -0.44, "mean_absolute_difference_as_percent_of_the_mean_size": 39.5, "mean_absolute_difference_in_changes_between_members_as_percent_of_their_mean_size": 40.2}}}]}